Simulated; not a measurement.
{"formula": "LiYPt2Ge2", "space_group": "P-3m1", "property": "orbital make-up of the electronic states", "method": {"name": "r²SCAN, with Löwdin's projections of the states", "program": "our DFT code", "known_error": "In our tests on 61 crystals, our DFT code and VASP agreed within 0.05 eV on a centre and 1 point on a share nine times in ten, but another choice of orbitals often changes a share by 10 to 60% of itself, and typically moves a centre by 0.1 eV, or by 0.3 for an early metal's d and 0.7 for a metal's p."}, "notes": ["Our DFT code projects the states on free atoms' orbitals, made orthogonal by Löwdin's method, and our own script averages over energy, so counts and shares are approximate.", "A shell's centre is the mean energy of the middle 80% of its filled states, over all its element's atoms, and its marks are the means around their 10% and 90% points. Its count includes its share of the bonds, so a formally empty shell has one too.", "Energies are from the Fermi level, and states are counted down to −12 eV, or −17 for Y 4d, Ge 4s and Ge 4p. A shell may have gaps between its marks, so its centre is a mean and needn't be a level. Weight in a distant band can pull a mark far out, and the centre too.", "Densities of states are of both spins, and are converged to about 5%, except beside narrow peaks and in dips. Those at the Fermi level are averaged over about 0.1 eV, so beside a steep edge they take in its tail.", "The rest of the states lies in shells that aren't named, such as most elements' outer s, or in no orbital, as between the atoms. Most metals' empty p shells aren't projected on, so their neighbours' counts and shares take in part of that weight.", "The d shell of Y is wide enough to take in part of the neighbours' states, so its weight in the filled states and at the Fermi level can be too high.", "These states are calculated without spin–orbit coupling, which would split Pt 5d."], "values": {"filled_shells": {"Y 4d": {"electrons_per_atom": 2.0, "centre_eV": -2.76, "lower_mark_eV": -7.4, "upper_mark_eV": -0.3}, "Pt 5d": {"electrons_per_atom": 9.0, "centre_eV": -3.79, "lower_mark_eV": -5.4, "upper_mark_eV": -2.1}, "Ge 4s": {"electrons_per_atom": 1.4, "centre_eV": -9.25, "lower_mark_eV": -10.8, "upper_mark_eV": -3.1}, "Ge 4p": {"electrons_per_atom": 3.0, "centre_eV": -3.61, "lower_mark_eV": -6.0, "upper_mark_eV": -0.5}}, "states_at_the_fermi_level_per_eV_per_atom": 0.47, "mean_states_per_eV_per_atom_in_ranges_from_the_fermi_level": {"−1.5 to 0 eV": 0.42, "−0.3 to 0 eV": 0.45, "0 to 0.3 eV": 0.45, "0 to 1.5 eV": 0.35}, "shares_at_the_fermi_level_percent": {"Ge 4p": 42, "Y 4d": 24, "Pt 5d": 22, "Ge 4s": 2, "the rest": 9}, "states_at_the_fermi_level_per_eV_per_atom_of_its_element": {"Y 4d": 0.69, "Pt 5d": 0.32, "Ge 4s": 0.032, "Ge 4p": 0.59}}, "structure": {"cell": {"a": 4.285, "c": 6.623}, "sites": [["Li", "1a", 0, 0, 0], ["Y", "1b", 0, 0, 0.5], ["Pt", "2d", "1/3", "2/3", 0.2085], ["Ge", "2d", "1/3", "2/3", 0.8038]], "relaxed_in": "r²SCAN", "starting_structure": "a calculated one from the Alexandria database"}, "ground_state": {"method": "r²SCAN", "program": "our DFT code", "energy_above_hull_meV_per_atom": 8, "magnetic_order": "none"}, "notes_on_the_results": {"notes": ["Within 1.5 eV of the Fermi level the density of states, per eV and atom and averaged over about 0.1 eV, is highest (0.49) at −0.50 eV. Within 1.5 eV of the Fermi level it is lowest (0.29) at +0.95 eV."]}, "run_times": {"this_property": ["Our DFT code, r²SCAN single point with density of states (6 atoms, 600 k-points, 3,240-point k-mesh for the density of states): 22 s on 16 vCPUs (Intel Xeon)."]}}